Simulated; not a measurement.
{"formula": "Sc6Ga2Al", "space_group": "Immm", "property": "electric field gradients and quadrupole couplings", "method": {"name": "r²SCAN", "program": "dft", "known_error": "In our tests on 74 crystals, 83 quadrupole couplings of various elements lay typically 10% from the measured ones, and within 25% four times in five, though small ones can be far off."}, "notes": ["The gradients are for atoms at rest. Vzz is the tensor's principal value of largest size. A coupling is the size of eQVzz/h, for the isotope's tabulated quadrupole moment Q (Stone, IAEA, INDC(NDS)-0833, 2021). A site's number counts its element's sites in the structure's order."], "caution": "Some of these results are doubtful; see the notes after them.", "structure": {"cell": {"a": 8.822, "b": 8.966, "c": 9.856}, "sites": [["Sc", "8l", 0, 0.2049, 0.1799], ["Sc", "8m", 0.3026, 0, 0.2435], ["Sc", "8n", 0.3175, 0.2755, 0], ["Ga", "4e", 0.1554, 0, 0], ["Ga", "4i", 0, 0, 0.3757], ["Al", "2b", 0, 0.5, 0.5], ["Al", "2d", 0.5, 0, 0.5]], "relaxed_in": "r²SCAN", "starting_structure": "a calculated one from the Alexandria database"}, "values": {"sites": {"Sc1": {"Vzz_1e21_V_per_m2": -0.87, "asymmetry": 0.68, "isotope": "45Sc", "quadrupole_coupling_size_MHz": 4.65, "highest_NQR_line_MHz": 0.948}, "Sc2": {"Vzz_1e21_V_per_m2": 2.18, "asymmetry": 0.95, "isotope": "45Sc", "quadrupole_coupling_size_MHz": 11.6, "highest_NQR_line_MHz": 2.24}, "Sc3": {"Vzz_1e21_V_per_m2": -2.98, "asymmetry": 0.85, "isotope": "45Sc", "quadrupole_coupling_size_MHz": 15.8, "highest_NQR_line_MHz": 3.14}, "Ga1": {"Vzz_1e21_V_per_m2": 8.73, "asymmetry": 0.35, "isotope": "69Ga", "quadrupole_coupling_size_MHz": 36.1, "highest_NQR_line_MHz": 18.4}, "Ga2": {"Vzz_1e21_V_per_m2": -3.18, "asymmetry": 0.23, "isotope": "69Ga", "quadrupole_coupling_size_MHz": 13.2, "highest_NQR_line_MHz": 6.64}, "Al1": {"Vzz_1e21_V_per_m2": -0.65, "asymmetry": 0.55, "Vzz_axis": "along b", "isotope": "27Al", "quadrupole_coupling_size_MHz": 2.3, "highest_NQR_line_MHz": 0.656}, "Al2": {"Vzz_1e21_V_per_m2": -1.42, "asymmetry": 0.13, "Vzz_axis": "along c", "isotope": "27Al", "quadrupole_coupling_size_MHz": 5.04, "highest_NQR_line_MHz": 1.51}}}, "ground_state": {"method": "r²SCAN", "program": "dft", "energy_above_hull_meV_per_atom": 23, "magnetic_order": "none"}, "notes_on_the_results": {"notes": ["By Löwdin's projections, Al1's p orbital along the axis of Vzz holds 0.98 electrons, and the two across it 0.87 each on average; Al2's p orbital along the axis of Vzz holds 1.09 electrons, and the two across it 1.01 each on average. These counts move charge from anions to cations, so they compare only between sites with like neighbours, and to about 0.03 electron. In our tests an imbalance of under 0.2 electron followed the gradient poorly.", "At Sc1, Sc2, Sc3, Ga1 and Ga2, a coarser mesh of k-points may change the gradient by up to a quarter, or by 0.04 × 10²¹ V/m² where it is small.", "Where the asymmetry is near 1, Vzz's sign and axis say little."]}, "run_times": {"this_property": ["r²SCAN single point with electric field gradients, 2 runs (18 atoms): 16 s (256 k-points) and 24 s (500 k-points) on 16 vCPUs (AMD EPYC).", "r²SCAN single point (18 atoms, 256 k-points): 23 s on 16 vCPUs (AMD EPYC).", "Together these used 17 vCPU-minutes."]}}